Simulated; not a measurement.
{"formula": "Rb3Nd2TmTe6", "space_group": "C2/m", "property": "relaxed structure and formation energy", "method": {"name": "r²SCAN+rVV10", "program": "our DFT code"}, "notes": ["A learned potential took the relaxation's first steps, and DFT finished it. No distortion of lower symmetry was looked for, except any that an order of spins or orbitals brings, so the crystal may be unstable against one.", "The hull is built from a list of measured and predicted phases of these elements, in the same method. Most of those were relaxed by a learned potential and then loosely by DFT, which in a few left the potential's cell as it was.", "A label such as Rb1 counts that element's sites, in the structure's order.", "The formation energy is relative to bcc Rb, double hcp Nd, hcp Tm (taken without spin, though weak 5d moments would lower that metal by about 25 meV per atom in r²SCAN with 4f frozen) and trigonal Te.", "Our list of phases has no other structure of this formula, so none was compared.", "Nd and Tm are calculated as trivalent, with their 4f electrons held in the core, so those moments and levels are left out. Their PAW files are pslibrary's, regenerated with an added f projector that was set by agreement with VASP.", "Holding 4f in the core leaves false steps in formation energy from one lanthanide to the next. The energy above the hull mostly cancels these steps. A frozen 4f shell overstates the lanthanides' contraction. In our r²SCAN tests against measured cells, insulators' volumes were typically 2% too large with Pr or Nd and 1 to 2% too small with Dy to Tm, against 0.5% too large with Y, La or Lu. Tm's empty 4f level may really lie below the conduction band, and narrow the gap.", "The gap in r²SCAN+rVV10 is typically 20 to 30% too narrow, by our tests."], "values": {"formation_energy_eV_per_atom": -1.651, "energy_above_hull_meV_per_atom": 3, "band_gap_eV": 1.56, "gap_is_direct": false, "least_direct_gap_eV": 2.1, "density_g_per_cm3": 5.41, "volume_Å3_per_atom": 37.84, "magnetic_order_without_4f_moments": "none", "dimensions_of_bonding": 3, "is_polar": false, "nearest_neighbours_Å": {"Tm–Te": 3.07, "Nd–Te": 3.18, "Rb–Te": 3.59}, "neighbours": {"Rb1": "6 Te (4 at 3.59 and 2 at 3.68 Å) [RbTe₆ octahedron, angles 76 to 104°]", "Rb2": "6 Te (2 at 3.60, 2 at 3.62 and 2 at 3.65 Å) [RbTe₆ octahedron, angles 75 to 103°]", "Nd": "6 Te at 3.18 Å [NdTe₆ octahedron, angles 85 to 93°]", "Tm": "6 Te (4 at 3.07 and 2 at 3.08 Å) [TmTe₆ octahedron]", "Te1": "1 Tm at 3.08 Å, 2 Nd at 3.18 Å and 3 Rb (2 at 3.62 and 1 at 3.68 Å)", "Te2": "1 Tm at 3.07 Å, 2 Nd at 3.18 Å and 3 Rb (1 at 3.59, 1 at 3.60 and 1 at 3.65 Å)"}, "lowest_mixture_of_other_formulas": [{"formula": "RbNdTe2", "space_group": "R-3m", "share_of_atoms": 0.667, "formation_energy_eV_per_atom": -1.672, "structure_is_from": "the Materials Project"}, {"formula": "RbTmTe2", "space_group": "P6_3/mmc", "share_of_atoms": 0.333, "formation_energy_eV_per_atom": -1.619, "structure_is_by_analogy": true}], "energy_above_that_mixture_meV_per_atom": 3}, "structure": {"cell": {"a": 7.882, "b": 13.652, "c": 8.841, "beta": 107.3}, "sites": [["Rb", "2a", 0, 0, 0], ["Rb", "4g", 0, 0.3298, 0], ["Nd", "4h", 0, 0.1662, 0.5], ["Tm", "2d", 0, 0.5, 0.5], ["Te", "4i", 0.2461, 0, 0.706], ["Te", "8j", 0.2294, 0.3386, 0.7044]], "relaxed_in": "r²SCAN+rVV10", "before_relaxation": {"source": "a calculated one from the Alexandria database", "space_group": "C2/m", "cell": {"a": 7.961, "b": 13.789, "c": 8.967, "beta": 107.24}, "sites": [["Rb", "2a", 0, 0, 0], ["Rb", "4g", 0, 0.3305, 0], ["Nd", "4h", 0, 0.1663, 0.5], ["Tm", "2d", 0, 0.5, 0.5], ["Te", "4i", 0.2446, 0, 0.7028], ["Te", "8j", 0.2288, 0.3383, 0.7018]]}}, "notes_on_the_results": {"notes": ["Through its 6 Te, Nd shares edges with 3 Nd and 3 Tm. Through its 6 Te, Tm shares edges with 6 Nd. That count leaves out Rb.", "No moments survive from a start with parallel spins.", "The band gap is indirect, from Γ to the zone-boundary point k = (0, 1, 0). The least direct gap lies at a point near k = (0, 0.89, 0). The calculation leaves out spin–orbit coupling, which may narrow its gap. In our tests on 257 tellurides, it took 0.2 eV off the gap in the median, and up to 0.6. Here k is in the reciprocal axes of the conventional cell.", "A further run with spin–orbit coupling gave no result, since in it the electrons did not reach self-consistency."], "on_the_method": {"known_error": "On compounds with a large volume per atom in our tests, it missed measured formation enthalpies by 0.06 eV per atom and volumes by 1.7% on average. Its competing phases and elements may have used any of our builds. Put on one zero, their energies agreed within 0.13 meV per atom in nine of ten, but about one magnetic run in fifty ended in another state."}}, "run_times": {"relaxation_and_ground_state": ["The learned potential PET-OMat, first guess at the structure, which DFT may not use (12 atoms): 10 s on 4 vCPUs (AMD EPYC).", "Our DFT code, r²SCAN+rVV10 single point (12 atoms, 3×3×3 k-mesh, spin-polarised): 32 s on 4 vCPUs (Intel Xeon).", "Our DFT code, r²SCAN+rVV10 relaxation, 2 runs (12 atoms): 11 s (100 k-points, 2 steps) and 17 s (3×3×3 k-mesh, 5 steps) on 16 vCPUs (Intel Xeon).", "Our DFT code, r²SCAN+rVV10 single point with band energies, 3 runs (12 atoms, 3×3×3 k-mesh): from 4 s (bands at 23 k-points) to 22 s (bands at 65 k-points) on 16 vCPUs, summing to 32 s.", "Our DFT code, r²SCAN+rVV10 single point with band energies, 2 runs (12 atoms, 3×3×3 k-mesh, bands at 8 k-points): 23 to 28 s each on 4 vCPUs (Intel Xeon)."]}}